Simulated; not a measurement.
{"subject": "GaSb with Y on 3.12% of the Ga sites (5.5×10²⁰ cm⁻³)", "series": ["Dopants on 3.12% of the Ga sites of GaSb (5.5×10²⁰ cm⁻³)", "Y on Ga in GaSb"], "host": {"name": "GaSb", "space_group": "F-43m", "conventional_vectors_ang": {"a": [0.0, 0.0, -6.105], "b": [0.0, 6.105, 0.0], "c": [6.105, 0.0, 0.0]}, "about": "Its lattice was relaxed beforehand in our DFT code, with r²SCAN+rVV10.", "conduction_edge_at": "Γ", "valence_edge_at": "Γ"}, "cell": {"about": "One neutral dopant in a periodic cell with the undoped lattice, so the dopants form an ordered array, all of them substitutional, with no pairs, clusters or compensating defects. It doesn't show whether so much can be dissolved, or how much of it would be active in a real sample. In particular, one neutral dopant can't form a negative DX centre by taking another's electron.", "formula": "Ga31Sb32Y", "nearest_dopants_apart_ang": 12.2, "vectors_ang": [[12.209, 0.0, 0.0], [0.0, 12.209, 0.0], [0.0, 0.0, 12.209]]}, "structure": {"method": "r²SCAN in VASP 6.6.1 (our patched build), on a k-mesh of 3×3×3, through Γ, with our own optimiser. PBEsol first relaxed 6 starts with no symmetry in a cell of 64 atoms: the dopant on its site, with its neighbours moved out or in, with a bond broken in either of two ways, and shaken. r²SCAN then relaxed the lowest few there, each with the symmetry that it nearly had, and the best once more with no symmetry and a bond stretched. A form with less symmetry is taken only if it's lower by about 0.03 eV. In r²SCAN, a dopant whose valence differs from the replaced atom's began with a moment, and unless one is given lost it, or was lower without it. A hybrid's own relaxation, which wasn't run, might trap a carrier that this leaves free.", "site": "Ga site, beside 4 Sb", "point_group": "3m", "keeps_the_site's_symmetry": false, "dopant's_move_ang": 2.26, "bonds_ang": ["Sb 2.939", "Sb 2.939", "Sb 2.939", "Ga 2.983", "Ga 2.983", "Ga 2.983", "Sb 3.270", "Sb 3.270", "Sb 3.270", "Sb 4.493"], "the_replaced_atom's_bonds_ang": ["Sb 2.643", "Sb 2.643", "Sb 2.643", "Sb 2.643"], "atoms_near_the_dopant_ang": ["Y 0.000 0.000 0.000", "Sb 0.176 -0.176 -2.928", "Sb 0.176 2.928 0.176", "Sb -2.928 -0.176 0.176", "Ga -1.514 -1.818 1.818", "Ga 1.818 1.514 1.818", "Ga 1.818 -1.818 -1.514", "Sb 0.199 -0.199 3.258", "Sb 0.199 -3.258 0.199", "Sb 3.258 -0.199 0.199"], "other_forms": [{"energy_over_it_eV": 0.09, "site": "Ga site, beside 4 Sb", "point_group": "-43m", "keeps_the_site's_symmetry": true, "dopant's_move_ang": 0.0, "bonds_ang": ["Sb 2.909", "Sb 2.909", "Sb 2.909", "Sb 2.909"]}], "notes": ["Another site or form lies close, and the other methods might prefer it."]}, "lattice_strain": {"method": "r²SCAN in VASP 6.6.1 (our patched build): the doped cell's stress, less the undoped cell's and corrected for the plane waves' cutoff and the forces left on its atoms, over the host's stiffness. This is the strain that would free the cell, to first order, averaged over the dopant's orientations. It includes the free carriers' own effect. The bands below are at the undoped lattice, and the gap's further change is the undoped host's under this strain, in r²SCAN.", "known_error": "Against measured lattices, for 17 dopants in Si, Ge, diamond, GaAs, GaSb and two oxides, the median error in the strain over the dopants' density was 0.25 Å³, or 9%, with every sign right, which passed our check. In those oxides, Nb's in SrTiO₃ was 1% too large, and Sn's in In₂O₃ 37% too small. It has no layered host.", "mean_linear_strain_percent": 0.162, "linear_strain_over_the_dopants'_density_ang3": 2.95, "gap's_further_change_eV": -0.037}, "bands": {"method": "Each method is a self-consistent run in VASP 6.6.1 (our patched build) on the structure above, with a Gaussian smearing of 0.08 eV and no spin–orbit coupling. Our own script unfolds its orbitals by projecting them on the host's Bloch states. A doped cell's band edge is where most of the weight of the host's edge state has gone, so the dopant's own states may lie in the gap beyond it. Where the dopant splits degenerate states, an edge or valley is the mean of those that fold onto one k-point of the cell. Changes are from the same cell with no dopant, and an edge's own shift is against the mean potential at the cores of the host's atoms beyond the dopant's neighbours. A share on an atom is that of the weight within all the atoms' spheres. Carriers count as free where over half of their orbital (or 35%, if that gives a whole number of them) lies on the host's few states nearest the edge, or nearly all on its nearest dozen, and the edge itself holds some. Two filled orbitals that share one such state evenly count as one. The plane waves reach 430 eV, with the PAW files Ga_d_GW, Sb_GW and Y_sv. Levels are from the doped cell's valence edge, and their ranges are over the k-points that were run. The dopant's own are the states with over a quarter of their weight on it, within the energies that were looked at.", "known_error": "For 11 isovalent dopants in tetrahedral hosts and In₂O₃, HSE06's change of gap, with the lattice free, always had the measured sign, and a median error of 0.02 eV, or 18% (15 to 34% in the meta-GGAs). It missed our check on the differences between one host's dopants. In our tests on F in ZnO and Al in Si, a cutoff of 620 eV with finer grids moved the meta-GGAs' change of gap, Fermi level and mass by at most 1%. For Al in 54 atoms of Si, a finer k-mesh moved HSE06's by 3%, 1% and under 1%. The array's shape matters. For 147 dopants in two shapes of cell, scaled to one concentration, r²SCAN's change of gap differed by a median of 0.012 eV (28% of it), and for one in ten by over 0.04 eV, or more than its own size. ", "r²SCAN, a meta-GGA": {"k_mesh": "5×5×5, through Γ", "spin": "It was run without spin.", "outcome": "It gives no free carriers.", "gap_change_eV": 0.001, "conduction_edge": {"shift_eV": 0.062, "weight_kept_percent": 85, "on_the_dopant_percent": 0.5}, "valence_edge": {"shift_eV": 0.061, "weight_kept_percent": 91, "on_the_dopant_percent": 1.8, "split_between": [{"shift_eV": 0.043, "weight_percent": 62}, {"shift_eV": 0.1, "weight_percent": 29}]}, "gap_between_the_cell's_filled_and_empty_bands_at_the_k_points_run_eV": 0.461, "next_valleys": [{"band": "conduction", "at": "L", "from_the_edge_when_undoped_eV": 0.194, "change_eV": -0.064}, {"band": "conduction", "at": "0.81 of the way from Γ to X", "from_the_edge_when_undoped_eV": 0.557, "change_eV": -0.19}], "dopant's_own_levels": [{"shell": "d", "lies": "in the conduction band", "mean_eV": 1.04, "range_eV": [0.85, 1.16], "filled_percent": 0, "on_the_dopant_percent": 30}], "energies_looked_at_eV": [-1.1, 2.0]}, "TASK, a meta-GGA made for band gaps": {"k_mesh": "5×5×5, through Γ", "spin": "It was run without spin.", "outcome": "It gives no free carriers.", "gap_change_eV": -0.003, "conduction_edge": {"shift_eV": 0.069, "weight_kept_percent": 85, "on_the_dopant_percent": 0.5}, "valence_edge": {"shift_eV": 0.072, "weight_kept_percent": 92, "on_the_dopant_percent": 1.5, "split_between": [{"shift_eV": 0.052, "weight_percent": 63}, {"shift_eV": 0.115, "weight_percent": 29}]}, "gap_between_the_cell's_filled_and_empty_bands_at_the_k_points_run_eV": 0.837, "next_valleys": [{"band": "conduction", "at": "L", "from_the_edge_when_undoped_eV": 0.225, "change_eV": -0.076}, {"band": "conduction", "at": "0.81 of the way from Γ to X", "from_the_edge_when_undoped_eV": 0.684, "change_eV": -0.24}], "dopant's_own_levels": [{"shell": "d", "lies": "in the conduction band", "mean_eV": 1.4, "range_eV": [1.11, 1.51], "filled_percent": 0, "on_the_dopant_percent": 31}], "energies_looked_at_eV": [-1.1, 2.5], "notes": ["The cell's own gap is narrower than that between these edges, since other states lie between them."]}, "LAK, a meta-GGA made for gaps and bonding": {"k_mesh": "5×5×5, through Γ", "spin": "It was run without spin.", "outcome": "It gives no free carriers.", "gap_change_eV": -0.034, "conduction_edge": {"shift_eV": 0.042, "weight_kept_percent": 83, "on_the_dopant_percent": 0.5, "split_between": [{"shift_eV": 0.034, "weight_percent": 78}, {"shift_eV": 0.531, "weight_percent": 9}]}, "valence_edge": {"shift_eV": 0.076, "weight_kept_percent": 90, "on_the_dopant_percent": 1.9, "split_between": [{"shift_eV": 0.053, "weight_percent": 62}, {"shift_eV": 0.129, "weight_percent": 28}]}, "gap_between_the_cell's_filled_and_empty_bands_at_the_k_points_run_eV": 0.668, "next_valleys": [{"band": "conduction", "at": "L", "from_the_edge_when_undoped_eV": 0.126, "change_eV": -0.054}, {"band": "conduction", "at": "0.81 of the way from Γ to X", "from_the_edge_when_undoped_eV": 0.455, "change_eV": -0.182}], "dopant's_own_levels": [{"shell": "d", "lies": "in the conduction band", "mean_eV": 1.12, "range_eV": [0.83, 1.26], "filled_percent": 0, "on_the_dopant_percent": 31}], "energies_looked_at_eV": [-1.1, 2.1], "notes": ["The cell's own gap is narrower than that between these edges, since other states lie between them."]}, "no_result": {"HSE06": "It wasn't run in this cell."}}, "run_times": ["PBEsol relaxation of a doped cell in VASP, 6 runs (64 atoms): 167 to 362 s each on 16 vCPUs (AMD EPYC, Intel Xeon).", "r²SCAN relaxation of a doped cell in VASP, 3 runs (64 atoms): 1,265 to 5,662 s each on 32 vCPUs (AMD EPYC, Intel Xeon).", "r²SCAN stress of the doped cell in VASP (64 atoms): 3,072 s on 32 vCPUs (AMD EPYC).", "r²SCAN stress of the undoped cell in VASP (64 atoms): 1,330 s on 32 vCPUs (Intel Xeon).", "r²SCAN bands of the doped cell in VASP (64 atoms): 1,790 s on 32 vCPUs (Intel Xeon).", "r²SCAN bands of the undoped cell in VASP (64 atoms): 1,510 s on 32 vCPUs (AMD EPYC).", "TASK bands of the doped cell in VASP (64 atoms): 2,674 s on 32 vCPUs (Intel Xeon).", "TASK bands of the undoped cell in VASP (64 atoms): 1,824 s on 32 vCPUs (AMD EPYC).", "LAK bands of the doped cell in VASP (64 atoms): 2,007 s on 32 vCPUs (AMD EPYC).", "LAK bands of the undoped cell in VASP (64 atoms): 1,445 s on 32 vCPUs (Intel Xeon)."]}